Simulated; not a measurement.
{"material": "5 layers of WSe₂, stacked as AbA BcB CbC BaB AbA", "series": ["5 layers of WSe₂: the stacking changes"], "method": "Plane-wave PAW DFT in VASP, with static nuclei and a dipole correction, for a free-standing stack. It's relaxed in r²SCAN+rVV10 at 380 eV and 12×12 k-points, and again in each of rev-vdW-DF2, optB86b-vdW and LDA, on that method's own lattice. The lattice is the lone layer's. HSE06-D3(BJ) gives single points on the r²SCAN+rVV10 structures, at 350 eV and 6×6 k-points. Levels are generalised Kohn–Sham ones, on the mesh and the lines of symmetry, or for HSE06 on its mesh and at the main method's edges and valleys. Spin–orbit coupling is left out unless it's named, and starts with spin were tried in r²SCAN+rVV10. Each layer's type of structure is assumed, and it may never have been made in that form. The stacking is chosen, and keeps its threefold symmetry. It needn't be the lowest. The FFT grids are set by hand, so that compared runs share them, and VASP warns wherever one is under its accurate size.", "definitions": "A stacking's letters are its planes' sites from the bottom, with capitals for the anions and a space between layers. Two layers are parallel if the sites run the same way from the first plane of each to its second. The binding energy is against the layers alone on the same lattice, per area of one interface, and a spacing is between the facing planes of atoms. The potential's step is the electrostatic potential in the vacuum above less that below, and so is positive where the dipole points up. An electron's vacuum level is that much higher below than above. The polarisation is the dipole per area, which is ε₀ times the step. The moved electrons are those that cross the middle of a gap as the layers are put together.", "known_errors": ["Against measurements, r²SCAN+rVV10's mean absolute error, as a share of their mean, is 16% for the steps of BN's and four dichalcogenides' parallel stacks of 2 to 6 layers (chiefly Wang et al., arXiv:2108.07659, and Cao et al., arXiv:2407.20303; 14 values, mostly too low; 18% in changes between like cases, with 13 of 16 the right way; mark met); 0.3% for hexagonal layers' lattice constants, against their bulk crystals' (11 values, mostly too high; 2.2% in changes between like cases, with 53 of 53 the right way; mark met); 1.6% for the distances between layers' middles, against their bulk crystals' (13 values, mostly too high; 3.4% in changes between like cases, with 67 of 67 the right way; mark met). The marks are our own, and were set beforehand.", "r²SCAN+rVV10's steps are 10% off measured ones in bilayers and 20% in thicker stacks, for BN and dichalcogenides. It puts MoS₂'s above those of WS₂, MoSe₂ and WSe₂, where the one study of all four puts it lowest.", "The LDA has no long-range dispersion. Its binding energies in an early sample of bilayers differ from r²SCAN+rVV10's by 34% (144 cases, mostly below, and 50% at worst).", "Band edges and gaps weren't checked against measurements. These methods' gaps, HSE06's included, are usually under a free layer's quasiparticle gap."], "layers": [{"layer": "WSe₂", "structure": "trigonal prismatic (H)", "r²SCAN+rVV10": {"own_lattice_constant_A": 3.303, "strain_percent": 0.0, "size_of_its_own_step_V": 0.0}}], "each_layer_against_the_one_below": ["parallel", "antiparallel", "parallel", "antiparallel"], "lattice_constant_A": {"r²SCAN+rVV10": 3.303, "rev-vdW-DF2": 3.299, "optB86b-vdW": 3.297, "LDA": 3.252}, "binding_energy_meV_per_A2": {"r²SCAN+rVV10": 22.21, "LDA": 12.94}, "spacings_from_the_bottom_A": {"r²SCAN+rVV10": [3.28, 3.259, 3.273, 3.266], "rev-vdW-DF2": [3.185, 3.178, 3.186, 3.176], "optB86b-vdW": [3.198, 3.188, 3.199, 3.187], "LDA": [3.081, 3.073, 3.09, 3.064]}, "potential's_step_mV": {"r²SCAN+rVV10": -96.3, "rev-vdW-DF2": -106.5, "optB86b-vdW": -101.6, "LDA": -131.6, "HSE06-D3(BJ)": -90.8}, "methods_agree_on_its_sign": "yes", "polarisation_pC_per_m": {"r²SCAN+rVV10": -0.853, "rev-vdW-DF2": -0.943, "optB86b-vdW": -0.9, "LDA": -1.165, "HSE06-D3(BJ)": -0.804}, "rise_of_the_mean_potential_at_the_atoms_from_each_layer_to_the_next_mV": {"r²SCAN+rVV10": [-39.4, -0.9, -47.7, -7.9], "rev-vdW-DF2": [-41.9, -1.5, -51.8, -10.8], "rev-vdW-DF2 with spin–orbit coupling": [-41.7, -1.8, -51.1, -10.7], "optB86b-vdW": [-40.3, -1.6, -49.2, -9.8], "LDA": [-50.7, -2.5, -62.9, -14.3], "HSE06": [-36.5, -0.8, -44.8, -8.2]}, "electrons_moved_up_across_each_gap_1e12_per_cm2": {"r²SCAN+rVV10": [1.33, -0.03, 1.45, 0.08]}, "gap_eV": {"r²SCAN+rVV10": 1.227, "rev-vdW-DF2": 1.035, "rev-vdW-DF2 with spin–orbit coupling": 0.936, "optB86b-vdW": 1.061, "LDA": 0.945, "HSE06": 1.62}, "valence_and_conduction_edges_against_the_vacuum_above_eV": {"r²SCAN+rVV10": [-5.098, -3.872], "rev-vdW-DF2": [-5.122, -4.087], "rev-vdW-DF2 with spin–orbit coupling": [-5.067, -4.131], "optB86b-vdW": [-5.083, -4.023], "LDA": [-5.105, -4.161], "HSE06": [-5.272, -3.652]}, "their_places": {"r²SCAN+rVV10": ["Γ, with 2%, 15%, 34%, 38% and 10% on the layers from the bottom", "0.53 of the way from Γ to K, with 14%, 31%, 34%, 16% and 5% on the layers from the bottom"], "rev-vdW-DF2 with spin–orbit coupling": ["Γ, with 2%, 13%, 33%, 41% and 12% on the layers from the bottom", "0.56 of the way from Γ to K, with 20%, 31%, 31%, 15% and 4% on the layers from the bottom"], "HSE06": ["Γ, with 3%, 16%, 35%, 36% and 10% on the layers from the bottom", "0.53 of the way from Γ to K, with 13%, 31%, 34%, 16% and 6% on the layers from the bottom"]}, "r²SCAN+rVV10_structure": {"cell_A": [[2.8606, -1.6516, 0.0], [2.8606, 1.6516, 0.0], [0.0, 0.0, 44.0]], "fractional_positions": {"Se": "0.0000 0.0000 0.1618; 0.0000 0.0000 0.2376; 0.3333 0.3333 0.3121; 0.3333 0.3333 0.3880; 0.6667 0.6667 0.4620; 0.6667 0.6667 0.5378; 0.3333 0.3333 0.6122; 0.3333 0.3333 0.6880; 0.0000 0.0000 0.7623; 0.0000 0.0000 0.8381", "W": "0.3333 0.3333 0.1997; 0.6667 0.6667 0.3500; 0.3333 0.3333 0.4999; 0.0000 0.0000 0.6501; 0.3333 0.3333 0.8002"}}, "run_times": ["r²SCAN+rVV10 relaxation in VASP, 3 runs (3 atoms): 64 to 112 s each on 8 vCPUs (AMD EPYC).", "r²SCAN+rVV10 relaxation in VASP (15 atoms): 1,116 s on 16 vCPUs (AMD EPYC).", "r²SCAN+rVV10 single point and bands in VASP (15 atoms): 456 s on 32 vCPUs (AMD EPYC).", "rev-vdW-DF2 relaxation in VASP, 2 runs (3 atoms): 71 to 74 s each on 8 vCPUs (AMD EPYC).", "rev-vdW-DF2 relaxation in VASP (15 atoms): 307 s on 16 vCPUs (AMD EPYC).", "rev-vdW-DF2 single point and bands in VASP (15 atoms): 390 s on 16 vCPUs (AMD EPYC).", "rev-vdW-DF2 single point and bands with spin–orbit coupling in VASP (15 atoms): 878 s on 32 vCPUs (AMD EPYC).", "optB86b-vdW relaxation in VASP, 2 runs (3 atoms): 71 to 81 s each on 8 vCPUs (AMD EPYC, Intel Xeon).", "optB86b-vdW relaxation in VASP (15 atoms): 342 s on 16 vCPUs (Intel Xeon).", "optB86b-vdW single point and bands in VASP (15 atoms): 230 s on 16 vCPUs (AMD EPYC).", "LDA relaxation in VASP, 2 runs (3 atoms): 26 to 29 s each on 8 vCPUs (AMD EPYC).", "LDA relaxation in VASP (15 atoms): 534 s on 16 vCPUs (AMD EPYC).", "LDA single point and bands in VASP (15 atoms): 187 s on 16 vCPUs (AMD EPYC).", "r²SCAN+rVV10 single points with spin in VASP (15 atoms): 1,617 s on 16 vCPUs (AMD EPYC).", "r²SCAN+rVV10 single points of the layers, together and alone, in VASP (15 atoms): 684 s on 16 vCPUs (AMD EPYC).", "HSE06-D3(BJ) single point in VASP (15 atoms): 803 s on 32 vCPUs (Intel Xeon)."]}